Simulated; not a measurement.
{"step": "CH3NCCH2* → CH2CNCH2* + H*", "face": "IrSi(011)", "about": "Part of a network of reactions for the thermal atomic layer deposition of IrSi on itself. The slab was cut from the crystal at rev-vdW-DF2's lattice (a = 5.556, b = 3.295, c = 6.265 Å), and is 7.4 Å thick, with its lowest 50% of atoms held and Si outermost. In rev-vdW-DF2 it had the lowest surface energy, by only 1 to 3%, of 38 endings of 9 low-index faces that aren't polar, each in its smallest cell, at chemical potentials midway between those of the film's equilibria with its two neighbouring solids. In rev-vdW-DF2's tests of this slab with Cl, CO and an adatom, a finer k-mesh than the energies' moved an energy of adsorption by up to 0.03 eV (1.6%), and more held layers by 0.07 eV (4.1%), where the percentages are of those energies' mean size.", "method": "Plane-wave PAW DFT in our DFT code. rev-vdW-DF2 made the structures and vibrations, from starts that learned potentials proposed, and r²SCAN+rVV10, optB88-vdW and RPBE are single points on those structures. optB88-vdW is close kin to rev-vdW-DF2, so their agreement shows little, and RPBE has no dispersion, so it binds large fragments too weakly. A star marks what is adsorbed. Each fragment is alone in its cell on a clean face, where a film that grows is crowded and rough. Energies are electronic, with no zero-point energy unless they say so. The slab is Ir48Si48, with its lowest 48 atoms held, in a cell of 1.57 nm² by 25 Å, with a dipole correction. Its k-mesh is 2×2 shifted for structures and 2×2 shifted for energies, which are extrapolated from a Gaussian smearing of 0.2 eV. Each energy had a search for lower electronic states. rev-vdW-DF2's also tested for a magnet, and the other methods have spin only where it found one. Wavenumbers are with the slab held still, so by the reduced mass the stretch of a bond to one of its atoms is too low, by up to about half where that atom is much the lighter. Reactants and products are each at their lowest found, and apart, from runs that aren't among those timed here. Free molecules and solids were relaxed in rev-vdW-DF2 too, in cells and meshes of their own, and each method has one cutoff for them and the slab. Atoms count as bonded within 1.22 times the sum of their covalent radii plus 0.1 Å, and hollows of different stacking aren't told apart.", "search": "The learned potential PET-MAD began 18 scans and 40 guesses with the bonds half made, and refined the lowest, which it also tried at 24 other places. Another learned potential climbed from 32 copies of the lowest tops. DFT tried 3 of the lowest paths, and a lower one may exist. Moves between sites and conformers are taken to be faster than the step. One calculator jumped between all these structures, which is the likely cause of any warning on its trajectory's energy.", "known_errors": ["Against 15 barriers of small molecules on Ru, Rh, Ir and NiAl, derived from measurements (three are those of functionals that match molecular beams, one of them RPBE), the mean absolute error was 0.41 eV (46% of the mean size) in rev-vdW-DF2, 0.50 (55%) in r²SCAN+rVV10, 0.35 (39%) in optB88-vdW and 0.16 (18%) in RPBE. On average rev-vdW-DF2 put the 7 from the gas 0.56 eV (77%) too low, the 5 splittings on the surface 0.29 eV (31%) too low and the 3 recombinations 0.28 eV (22%) too high. In rev-vdW-DF2, 29 differences between them of over 0.2 eV (0.87 on average) were 58% off, and 86% had the right sign. So rev-vdW-DF2 missed our pass mark (0.2 eV and 25%, with differences under 50% off and 85% right in sign). RPBE met it. Trends between faces are barely tested. No measured case had a halogen, a precursor or a large ligand, or was on Mo or a silicide.", "A random 162 steps were searched again on PET-MAD alone, about three times as hard and from another seed. In rev-vdW-DF2 its top was over 0.1 eV lower (about 14% of a typical barrier) in 24, and that much higher in 11. Only 10 of the lower ones were converged saddles that lead to the products, and those were at most 0.5 eV lower.", "As a test of the program alone, VASP made r²SCAN+rVV10 single points on the same structures for 1099 steps of smaller fragments without spin. Its barriers differed from our DFT code's by a mean 0.004 eV (0.6% of their mean size), and by at most 0.03."], "outcome": "The top is a saddle that was converged on DFT's forces, with a negative curvature along its mode. DFT relaxations from its two sides gave the structures before and after it. Those could stop at 0.05 eV/Å, so either may be a shelf and no true minimum.", "top_above_the_reactants_eV": {"rev-vdW-DF2": 1.4, "r²SCAN+rVV10": 1.65, "optB88-vdW": 1.38, "RPBE": 1.69, "range": "0.31 eV, 20% of their mean size (0.27 eV without RPBE)"}, "top_above_the_free_molecule_eV": {"rev-vdW-DF2": -1.25, "r²SCAN+rVV10": -1.43, "optB88-vdW": -1.12, "RPBE": 0.06, "range": "1.49 eV, 154% of their mean size (0.31 eV without RPBE)", "signs": "differ, but only by RPBE's"}, "reaction_energy_eV": {"rev-vdW-DF2": 0.8, "r²SCAN+rVV10": 0.79, "optB88-vdW": 0.84, "RPBE": 0.9, "range": "0.11 eV, 13% of their mean size (0.05 eV without RPBE)", "signs": "agree"}, "rates": {"about": "By transition-state theory, at kT/h over the highest in free energy of the top and the two sides, with no tunnelling, diffusion or count of equivalent paths. Where two fragments meet, a constant is per site, and is to be multiplied by both coverages. The adsorbate's atoms vibrate harmonically on a rigid slab, with imaginary modes and those under 50 cm⁻¹ raised to that, which understates the entropy of what is loosely bound.", "°C": [200, 300, 400], "forward": {"rev-vdW-DF2_zero_point_change_to_the_top_eV": -0.18, "rev-vdW-DF2_prefactor_over_the_top_at_300_°C_per_s": "2.3e+12", "log10_rate_constant_per_s": {"rev-vdW-DF2": [-0.6, 1.7, 3.3], "r²SCAN+rVV10": [-3.3, -0.5, 1.4], "optB88-vdW": [-0.4, 1.9, 3.5], "RPBE": [-3.7, -0.9, 1.2], "range": [3.3, 2.8, 2.3], "range_without_RPBE": [2.9, 2.4, 2.1]}}, "backward": {"rev-vdW-DF2_zero_point_change_to_the_top_eV": -0.03, "rev-vdW-DF2_prefactor_over_the_top_at_300_°C_per_s": "2.5e+12", "log10_rate_constant_per_s": {"rev-vdW-DF2": [6.2, 7.3, 8.1], "r²SCAN+rVV10": [3.5, 5.1, 6.2], "optB88-vdW": [7.0, 8.0, 8.6], "RPBE": [4.2, 5.7, 6.7], "range": [3.5, 2.9, 2.4], "range_without_RPBE": [3.5, 2.9, 2.4]}}, "from_the_gas": {"about": "Of an ideal gas that is trapped at every collision, and then either leaves or takes this step, on 15 sites a nm².", "collisions_per_site_and_s_at_10_Pa": [11000.0, 9900.0, 9100.0], "log10_chance_per_collision": {"rev-vdW-DF2": [0.0, 0.0, 0.0], "r²SCAN+rVV10": [0.0, 0.0, 0.0], "optB88-vdW": [0.0, 0.0, 0.0], "RPBE": [-6.4, -6.4, -6.3], "range": [6.4, 6.4, 6.3], "range_without_RPBE": [0.0, 0.0, 0.0]}}}, "in_rev-vdW-DF2": {"apart": {"CH3NCCH2*": "C to 1 Si; C to 1 Ir and 2 Si; N to 1 Si", "CH2CNCH2*": "C to 1 Si (×2); C to 1 Ir", "H*": "H to 1 Ir"}, "along_the_path": {"before": {"eV_against_the_top_on_the_structures_mesh": -1.33, "parting_C6–H7_Å": 1.1, "bonded": "C to 1 Ir; C to 1 Ir and 1 Si; N to 1 Si"}, "top": {"eV_against_the_top_on_the_structures_mesh": 0.0, "parting_C6–H7_Å": 1.83, "bonded": "C to 1 Ir; C to 2 Ir; N to 1 Si; H to 1 Ir"}, "after": {"eV_against_the_top_on_the_structures_mesh": -0.19, "parting_C6–H7_Å": 3.56, "bonded": "C to 1 Ir; C to 2 Ir; N to 1 Si; H to 1 Ir"}}, "at_the_top": {"bonds_to_the_slab_Å": {"C1–Ir(s)": [2.31], "C4–Ir(s)": [2.05, 2.32], "N5–Si(s)": [1.88], "H7–Ir(s)": [1.69]}, "own_bonds_Å": {"C1–H2": 1.09, "C1–H3": 1.1, "C1–C4": 1.41, "C4–N5": 1.42, "N5–C6": 1.33, "C6–H8": 1.09, "C6–H9": 1.09}, "bader_charge_e": -0.68, "bader_charges_e": {"C1": -0.09, "H2": 0.05, "H3": 0.03, "C4": 0.15, "N5": -1.39, "C6": 0.5, "H7": -0.07, "H8": 0.08, "H9": 0.07}, "work_function_eV": {"clean": 4.95, "with_it": 4.43}, "d_band_centre_of_the_bonded_atoms_when_clean_eV": -2.1, "largest_move_of_a_slab_atom_Å": 0.29, "wavenumbers_cm-1": "327i 165 202 258 299 316 409 434 464 539 649 738 772 794 859 935 1085 1159 1257 1298 1438 1445 1515 2994 3042 3072 3150", "structure_Å": "C1 0.00 0.00 1.71; H2 0.56 0.94 1.67; H3 0.15 -0.58 2.63; C4 -1.23 -0.06 1.02; N5 -2.35 -0.79 1.48; C6 -2.27 -1.92 2.18; H7 -1.72 -3.15 0.93; H8 -3.20 -2.43 2.43; H9 -1.36 -2.15 2.75; Ir(s) 0.40 -1.04 -0.31; Ir(s) -1.61 0.82 -0.79; Si(s) -3.57 -0.41 0.10; Ir(s) -1.20 -3.62 -0.60"}}, "notes": ["No barrier was sought between the gas and its adsorbed state."], "run_times": ["a search for a fragment's poses with the learned potential PET-MAD (105 atoms): 454 s on 16 vCPUs (AMD EPYC).", "a search for a step's saddles with the learned potential PET-MAD (105 atoms): 1,042 s on 16 vCPUs (Intel Xeon).", "rev-vdW-DF2 search for a saddle and its ends in our DFT code, with the learned potential PET-MAD choosing the steps (105 atoms): 1,686 s on 16 vCPUs (AMD EPYC).", "rev-vdW-DF2 relaxation of a slab in our DFT code (96 atoms): 55 s on 16 vCPUs (AMD EPYC).", "rev-vdW-DF2 single point on a slab in our DFT code, with a search for lower electronic states, 3 runs (96 to 105 atoms): 29 to 285 s each on 16 vCPUs (AMD EPYC).", "r²SCAN+rVV10 single point on a slab in our DFT code, with a search for lower electronic states, 2 runs (96 to 105 atoms): 116 to 160 s each on 16 vCPUs (AMD EPYC).", "optB88-vdW single point on a slab in our DFT code, with a search for lower electronic states, 2 runs (96 to 105 atoms): 31 to 74 s each on 16 vCPUs (AMD EPYC, Intel Xeon).", "RPBE single point on a slab in our DFT code, with a search for lower electronic states, 2 runs (96 to 105 atoms): 21 to 32 s each on 16 vCPUs (AMD EPYC).", "searches for saddles and their ends with a learned potential, and not DFT (105 atoms): 7 s on one shared H100.", "rev-vdW-DF2 force constants of an adsorbate by finite differences in our DFT code, 2 runs (105 atoms): 587 to 617 s each on 16 vCPUs (AMD EPYC)."]}